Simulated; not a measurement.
{"reaction": "SnCl3(NHEt) → SnHCl3 + HN=CHMe", "what": "β-Hydride elimination from NHEt in trichloro(ethylamido)tin, in the gas", "ligands": {"NHEt": "ethylamido"}, "about": "Each species is calculated as one uncharged molecule in vacuum, in its lowest form found, whatever its form in a real solid, liquid or vapour. Molecules are chosen to fill series, and some have never been made.", "series": ["β-Hydride elimination from NHEt in MCl3(NHEt), in the gas", "β-Hydride elimination from X in SnCl3X, in the gas"], "method": {"program": "The DFT code, in Gaussian basis sets, with all electrons and scalar relativity (X2C).", "structures": "Shapes, conformers and spins were searched with the learned potential OrbMol-v2. The lowest few of each spin were then relaxed in PBE0-D3(BJ), which also gave the harmonic vibrations. That used x2c-TZVPPall on C and H, and the energies' basis on other atoms.", "energies": "Single points on those structures, each with a search for lower electronic states, in x2c-TZVPPall (quadruple zeta from K on) with added diffuse functions, and with no counterpoise correction. Open shells are unrestricted, and so is a singlet where that lowers it. Each species has the spin that is lowest in ωB97M-V, which is the main method. ωB97M(2) is a double hybrid.", "CCSD(T)": "On restricted Hartree–Fock orbitals, in x2c-TZVPPall, plus MP2's change on going to x2c-QZVPPall with added diffuse functions. Hf to Hg instead have cc-pwCVTZ-PP and cc-pwCVQZ-PP, with core potentials. The valence is correlated, with any shells just under it, and the rest is frozen. It isn't extrapolated to a complete basis.", "thermal_terms": "An ideal gas at 1 bar, of rigid rotors with PBE0-D3(BJ)'s unscaled harmonic vibrations. The entropy of modes under about 100 cm⁻¹ is damped by Grimme's formula. Only one conformer counts, so entropies and free energies of floppy molecules are rough. All the methods share these terms, and the spin–orbit shift.", "charges_and_bond_orders": "Intrinsic charges and spin populations come from the DFT code's own form of intrinsic atomic orbitals, and bond orders are Wiberg–Mayer indices in similar orbitals.", "spin_orbit_coupling": "Its shift is that of self-consistent two-component PBE0, in a triple-zeta basis with spin–orbit core potentials on heavy atoms. A light degenerate radical has its first-order lowering instead, and a free F, Cl or Br atom has its hydride's shift plus that lowering (an atom's from the DFT code's built-in PBE atom)."}, "check_against_measurements": "This kind of step is unchecked, as the check had no such case. On 16 measured enthalpies of reductive elimination (of H2, CH4, SiH4 or a halogen, mostly from groups 13 and 14), ωB97M-V is off by a mean of 11 kJ/mol (3.7%), and passes the marks that were set beforehand.", "check_of_the_search": "Of 139 random reactions that were searched again, with 2.5 times the effort and other random starts, 0 of 263 species and 2 of 32 saddles came out over 4 kJ/mol lower. The largest fall in a barrier was 41 kJ/mol (13%). The reaction enthalpies moved by a mean of 0.1 kJ/mol (0.04%). That leaves out 1 whose repeat hadn't ended.", "products_less_reactants": {"enthalpy_at_298_K_kJ_per_mol": {"ωB97M-V": 93.7, "PBE0-D3(BJ)": 102.7, "r²SCAN-D4": 98.4, "ωB97M(2)": 98.0, "CCSD(T)": 96.2}, "agreement": "The 5 values agree on its sign. They span 9 kJ/mol, or 10% of ωB97M-V's.", "its_parts_kJ_per_mol": {"ωB97M-V electronic energy": 111.6, "spin–orbit shift": -0.1, "PBE0-D3(BJ) zero-point energy": -18.6, "heating to 298 K": 0.8}, "PBE0-D3(BJ)_entropy_at_298_K_J_per_mol_K": 162, "ωB97M-V_Gibbs_energy_at_1_bar_kJ_per_mol": {"298 K": 45, "500 K": 10, "700 K": -25}, "D3(BJ)_dispersion's_part_of_PBE0's_value_kJ_per_mol": 14.7}, "barrier": {"path": "One step, in the reactant's spin, in which a hydrogen moves from the ligand's β carbon to the centre, through a four-membered ring. No other mechanism was searched, and one may be faster.", "search": "It's the lowest found in 16 tries with the learned potential OrbMol-v2, refined in PBE0-D3(BJ). It was followed downhill to both sides in PBE0-D3(BJ) too.", "check_against_measurements": "This reaction counts as unchecked, as the check had too few cases like it. A check on 9 measured activation energies (of β-hydride elimination from alkyls of B, Al and Ga, and of the decay of SiH4, Si2H6 and GeH4) missed its marks, as only 5 gave a saddle in PBE0. With ωB97M-V added for such saddles, 9 of the same cases give one, and ωB97M-V is off by a mean of 10 kJ/mol (6.3%), and most on Si2H6, whose saddle lies under its products. Its changes between like molecules are 83% off, and too few are clear for a verdict.", "from_the_separate_reactants_to_the_saddle_without_tunnelling": {"enthalpy_at_298_K_kJ_per_mol": {"ωB97M-V": 226.0, "PBE0-D3(BJ)": 217.6, "r²SCAN-D4": 204.4, "ωB97M(2)": 230.7, "CCSD(T)": 232.1}, "agreement": "The 5 values agree on its sign. They span 28 kJ/mol, or 12% of ωB97M-V's.", "its_parts_kJ_per_mol": {"ωB97M-V electronic energy": 242.4, "spin–orbit shift": 0.1, "PBE0-D3(BJ) zero-point energy": -15.9, "heating to 298 K": -0.7}, "PBE0-D3(BJ)_entropy_at_298_K_J_per_mol_K": -4, "ωB97M-V_Gibbs_energy_at_1_bar_kJ_per_mol": {"298 K": 227, "500 K": 228, "700 K": 228}, "D3(BJ)_dispersion's_part_of_PBE0's_value_kJ_per_mol": 0.5}, "saddle_in_PBE0-D3(BJ)": {"imaginary_wavenumber_cm⁻¹": 835, "breaking": [{"bond": "C–H", "length_Å": 1.764, "order": 0.26}, {"bond": "Sn–N", "length_Å": 2.138, "order": 0.51}], "forming": [{"bond": "Sn–H", "length_Å": 1.89, "order": 0.46}], "moving_hydrogen's_intrinsic_charge_e": -0.2, "centre's_intrinsic_charge_e": 1.29, "atoms_Å": "Sn 0.000 0.000 0.000; Cl -0.661 1.441 1.719; Cl -1.245 -1.853 0.705; Cl -0.145 1.586 -1.712; C 3.348 -1.234 -1.356; C 2.259 -1.179 -0.357; N 2.075 -0.165 0.490; H 3.545 -0.255 -1.792; H 4.254 -1.577 -0.843; H 3.120 -1.951 -2.143; H 1.846 -2.136 -0.044; H 0.775 -1.121 -1.309; H 2.607 0.666 0.258"}}, "rates": {"method": "Transition-state theory for this one path, with no tunnelling or recrossing. It's capped where the step or its reverse would outrun the collisions of hard spheres 5 Å across. It's the forward rate alone, in the high-pressure limit, so a small molecule at a reactor's pressure can be far slower, and a surface far faster. The rates aren't checked against measurements, and an error of 10 kJ/mol changes one 8-fold at 300 °C. The methods share their entropies, whose error can be tenfold too, and isn't in the spread.", "200 °C": {"log10_of_the_rate_per_s": {"ωB97M-V": -12.1, "PBE0-D3(BJ)": -11.2, "r²SCAN-D4": -9.7, "ωB97M(2)": -12.6, "CCSD(T)": -12.8}, "spread_across_methods_in_powers_of_ten": 3.1, "in_ωB97M-V": {"set_by": "the saddle", "ΔH_kJ_per_mol": 226, "log10_of_the_prefactor_of_exp(−ΔH/RT)_per_s": 12.8}}, "300 °C": {"log10_of_the_rate_per_s": {"ωB97M-V": -7.7, "PBE0-D3(BJ)": -6.9, "r²SCAN-D4": -5.7, "ωB97M(2)": -8.1, "CCSD(T)": -8.2}, "spread_across_methods_in_powers_of_ten": 2.5, "in_ωB97M-V": {"set_by": "the saddle", "ΔH_kJ_per_mol": 226, "log10_of_the_prefactor_of_exp(−ΔH/RT)_per_s": 12.9}}, "400 °C": {"log10_of_the_rate_per_s": {"ωB97M-V": -4.5, "PBE0-D3(BJ)": -3.9, "r²SCAN-D4": -2.8, "ωB97M(2)": -4.9, "CCSD(T)": -5.0}, "spread_across_methods_in_powers_of_ten": 2.2, "in_ωB97M-V": {"set_by": "the saddle", "ΔH_kJ_per_mol": 226, "log10_of_the_prefactor_of_exp(−ΔH/RT)_per_s": 13.0}}}, "species": [{"species": "SnCl3(NHEt)", "name": "trichloro(ethylamido)tin", "formula": "C2H6Cl3NSn", "spin": "singlet", "starts_relaxed": {"by the learned potential": 24, "by DFT, until clearly higher": 3}, "in_PBE0-D3(BJ)": {"bonds_to_the_centre": [{"ligand": "Cl", "count": 2, "distances_Å": {"Sn–Cl": 2.305}, "bond_order": 0.84, "relaxed_force_constant_N_per_m": 237, "ligand's_intrinsic_charge_e": -0.35}, {"ligand": "Cl", "count": 1, "distances_Å": {"Sn–Cl": 2.317}, "bond_order": 0.8, "relaxed_force_constant_N_per_m": 222, "ligand's_intrinsic_charge_e": -0.37}, {"ligand": "NHEt", "count": 1, "distances_Å": {"Sn–N": 1.998}, "bond_order": 0.86, "relaxed_force_constant_N_per_m": 272, "ligand's_intrinsic_charge_e": -0.27}], "angles_degrees": {"Cl–Sn–Cl": [106, 108, 109], "Cl–Sn–N": [107, 112, 114]}, "centre's_charge_e": {"intrinsic": 1.35, "Bader": 2.08}, "dipole_moment_D": 3.12, "highest_filled_level_eV": -7.69, "orbital_gap_eV": 5.4, "zero_point_energy_kJ_per_mol": 226.4, "entropy_at_298_K_J_per_mol_K": 444, "strongest_harmonic_infrared_bands_[cm⁻¹,km/mol]": [[388, 122], [432, 34], [499, 60], [1120, 35], [3009, 50]], "atoms_Å": "Sn 0.000 0.000 0.000; Cl -2.050 -0.427 -0.964; Cl -0.235 1.687 1.571; Cl 0.643 -1.879 1.161; C 3.247 0.663 -0.039; C 2.446 1.267 -1.170; N 1.271 0.453 -1.474; H 4.158 1.235 0.137; H 2.684 0.674 0.901; H 3.517 -0.370 -0.261; H 2.190 2.305 -0.926; H 3.060 1.295 -2.076; H 0.758 0.803 -2.274"}}, {"species": "SnHCl3", "name": "trichlorohydridotin", "formula": "HCl3Sn", "spin": "singlet", "starts_relaxed": {"by the learned potential": 16, "by DFT, until clearly higher": 3}, "in_PBE0-D3(BJ)": {"bonds_to_the_centre": [{"ligand": "H", "count": 1, "distances_Å": {"Sn–H": 1.694}, "bond_order": 0.86, "relaxed_force_constant_N_per_m": 234, "ligand's_intrinsic_charge_e": -0.12}, {"ligand": "Cl", "count": 3, "distances_Å": {"Sn–Cl": 2.302}, "bond_order": 0.85, "relaxed_force_constant_N_per_m": 241, "ligand's_intrinsic_charge_e": -0.35}], "angles_degrees": {"Cl–Sn–Cl": [107], "Cl–Sn–H": [112]}, "centre's_charge_e": {"intrinsic": 1.18, "Bader": 1.91}, "dipole_moment_D": 2.01, "highest_filled_level_eV": -9.43, "orbital_gap_eV": 7.14, "zero_point_energy_kJ_per_mol": 27.5, "entropy_at_298_K_J_per_mol_K": 344, "strongest_harmonic_infrared_bands_[cm⁻¹,km/mol]": [[130, 10], [379, 12], [391, 166], [550, 106], [1995, 54]], "atoms_Å": "Sn 0.000 0.000 0.000; H 0.403 -1.642 0.093; Cl 0.072 0.768 -2.169; Cl 1.448 1.296 1.235; Cl -2.123 0.397 0.797"}}, {"species": "HN=CHMe", "name": "ethanimine", "formula": "C2H5N", "smiles": "CC=N", "spin": "singlet"}], "run_times": ["search over shapes, conformers and spins, with the learned potential OrbMol-v2, 3 runs (5 to 13 atoms): 15 to 62 s each on 4 vCPUs (AMD EPYC).", "PBE0-D3(BJ) relaxations and vibrations, in the DFT code (13 atoms): 386 s on 8 vCPUs (AMD EPYC).", "single points in four functionals, with PBE0's charges and bond orders, in the DFT code, 2 runs (13 atoms): 123 to 131 s each on 8 vCPUs (AMD EPYC).", "PBE0-D3(BJ) relaxations and vibrations, in the DFT code, 2 runs (5 to 8 atoms): 80 to 169 s each on 4 vCPUs (AMD EPYC).", "single points in four functionals, with PBE0's charges and bond orders, in the DFT code, 2 runs (5 to 8 atoms): 29 to 54 s each on 4 vCPUs (AMD EPYC).", "PBE0 single points without and with spin–orbit coupling, in the DFT code, 4 runs (5 to 13 atoms): 8 to 25 s each on 4 vCPUs (AMD EPYC).", "CCSD(T) in a triple-zeta basis, and MP2 in a quadruple-zeta one, in the DFT code, 2 runs (13 atoms): 162 to 180 s each on 16 vCPUs (AMD EPYC).", "CCSD(T) in a triple-zeta basis, and MP2 in a quadruple-zeta one, in the DFT code, 2 runs (5 to 8 atoms): 14 to 21 s each on 8 vCPUs (AMD EPYC).", "search for the saddle point, with the learned potential OrbMol-v2 (13 atoms): 176 s on 4 vCPUs (AMD EPYC).", "PBE0-D3(BJ) saddle search and vibrations, in the DFT code (13 atoms): 542 s on 8 vCPUs (AMD EPYC)."]}